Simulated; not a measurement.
{"formula": "LiTl2CuTe2", "space_group": "Ibam", "property": "spin–orbit splittings at the band edges", "method": {"name": "r²SCAN with spin–orbit coupling", "program": "dft", "known_error": "In our tests on 11 semiconductors with no atom heavier than tellurium, r²SCAN's split-off energies were typically 5% under the measured ones (in Carrier and Wei, arXiv:cond-mat/0403409), while its gaps are usually too narrow, and its spin splittings have had only one test against measurement (Sakano et al., arXiv:1205.3005)."}, "notes": ["The bands, and so the gap, were made self-consistent with spin–orbit coupling, with no atom moved.", "The crystal has an inversion, which with time reversal keeps every level twofold, so no band's spins are split.", "Coordinates of k are in the reciprocal axes of the conventional cell.", "The remaining notes are on the crystal's structure and ground state.", "r²SCAN+rVV10 puts Cu's and Ag's filled d levels too high, so such a compound's gap is typically 0.6 to 1.1 eV too narrow, and can close.", "With spin–orbit coupling a gap in r²SCAN+rVV10 is usually too narrow, so it needn't be nearer the real one than the gap without."], "structure": {"cell": {"a": 6.507, "b": 15.294, "c": 6.501}, "sites": [["Li", "4a", 0, 0, 0.25], ["Tl", "8j", 0.247, 0.3304, 0], ["Cu", "4b", 0.5, 0, 0.25], ["Te", "8j", 0.2365, 0.5973, 0]], "relaxed_in": "r²SCAN+rVV10", "starting_structure": "a calculated one from the Alexandria database"}, "values": {"r²SCAN_gap_without_the_coupling_eV": 0.71, "r²SCAN_gap_with_the_coupling_eV": 0.57, "valence_top_at": "near k = (0.38, 0.02, 0.37)", "conduction_bottom_at": "near k = (0, 0, 0.33)", "valence_spin_splitting_meV": 0, "valence_spin_splitting_coefficient_α_eV_Å": 0, "conduction_spin_splitting_meV": 0, "conduction_spin_splitting_coefficient_α_eV_Å": 0}, "ground_state": {"method": "r²SCAN+rVV10", "program": "dft", "energy_above_hull_meV_per_atom": 50, "magnetic_order": "none"}, "notes_on_the_results": {"notes": ["Without the coupling, neither edge is a threefold level that lies clear of the other bands, so no split-off energy is given."]}, "run_times": {"this_property": ["r²SCAN single point, 2 runs (12 atoms): 8 s (32 k-points) and 14 s (120 k-points) on 4 vCPUs (Intel Xeon).", "r²SCAN single point with band energies, 2 runs (12 atoms, 64 k-points): 7 s (bands at 52 k-points) and 15 s (bands at 97 k-points) on 16 vCPUs.", "r²SCAN single point with band energies (12 atoms, 64 k-points, bands at 27 k-points): 28 s on 4 vCPUs (Intel Xeon).", "r²SCAN+SOC single point with band energies (12 atoms, 48 k-points, with a search for the band edges over many further k-points): 27 s on 16 vCPUs (Intel Xeon).", "Together these used 16 vCPU-minutes."]}}